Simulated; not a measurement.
{"formula": "Y2Cu5Zn5", "space_group": "Pmmm", "property": "relaxed structure and formation energy", "method": {"name": "r²SCAN", "program": "dft", "known_error": "On alloys and other crystals with few anions or none in our tests, it missed measured formation enthalpies by 0.05 eV per atom and volumes by 1.5% on average. Its competing phases and elements may have used any of our builds. Put on one zero, their energies agreed within 0.13 meV per atom in nine of ten, but about one magnetic run in fifty ended in another state."}, "notes": ["A learned potential took the relaxation's first steps, and DFT finished it. No distortion of lower symmetry was looked for, except any that an order of spins or orbitals brings, so the crystal may be unstable against one.", "The hull is built from a list of measured and predicted phases of these elements, in the same method. Most of those were relaxed by a learned potential and then loosely by DFT, which in a few left the potential's cell as it was.", "In our tests the cohesive energies of 22 transition metals missed by 0.4 eV per atom on average, and a compound carries its elements' errors in proportion.", "The states at the Fermi level are averaged over about 0.1 eV.", "A label such as Y1 counts that element's sites, in the structure's order.", "The formation energy is relative to hcp Y (ferromagnetic in r²SCAN, unlike the real metal; the moments lower that metal by about 40 meV per Y atom), fcc Cu and hcp Zn.", "Our list of phases has no other structure of this formula, so none was compared."], "structure": {"cell": {"a": 4.131, "b": 5.107, "c": 8.795}, "sites": [["Y", "1a", 0, 0, 0], ["Y", "1g", 0, 0.5, 0.5], ["Cu", "1d", 0.5, 0, 0.5], ["Cu", "2q", 0, 0, 0.3366], ["Cu", "2r", 0, 0.5, 0.1657], ["Zn", "1f", 0.5, 0.5, 0], ["Zn", "4v", 0.5, 0.2493, 0.2542]], "relaxed_in": "r²SCAN", "before_relaxation": {"source": "a guess, made by putting other elements into another crystal's structure, and relaxing or resizing it with learned potentials", "space_group": "Pmmm", "cell": {"a": 4.116, "b": 5.128, "c": 8.781}, "sites": [["Y", "1a", 0, 0, 0], ["Y", "1g", 0, 0.5, 0.5], ["Cu", "1d", 0.5, 0, 0.5], ["Cu", "2q", 0, 0, 0.3373], ["Cu", "2r", 0, 0.5, 0.1655], ["Zn", "1f", 0.5, 0.5, 0], ["Zn", "4v", 0.5, 0.2494, 0.2541]]}}, "values": {"formation_energy_eV_per_atom": -0.319, "energy_above_hull_meV_per_atom": 0, "cohesive_energy_eV_per_atom": 3.24, "band_gap_eV": 0.0, "states_at_fermi_level_per_eV_per_atom": 0.5, "unenhanced_sommerfeld_coefficient_mJ_per_K2_per_mol_of_atoms": 1.19, "density_g_per_cm3": 7.36, "volume_Å3_per_atom": 15.46, "magnetic_order": "none", "dimensions_of_bonding": 3, "is_polar": false, "nearest_neighbours_Å": {"Cu–Zn": 2.51, "Cu–Cu": 2.52, "Y–Cu": 2.93}, "neighbours": {"Y1": "6 Cu (4 at 2.94 and 2 at 2.96 Å) and 12 Zn (4 at 3.28 and 8 at 3.30 Å)", "Y2": "10 Cu (4 at 2.93, 2 at 2.94 and 4 at 3.28 Å) and 8 Zn at 3.25 Å", "Cu1": "4 Zn at 2.51 Å, 4 Cu at 2.52 Å and 4 Y at 3.28 Å [icosahedron]", "Cu2": "5 Cu (2 at 2.52, 1 at 2.87 and 2 at 2.96 Å), 4 Zn at 2.53 Å and 3 Y (2 at 2.93 and 1 at 2.96 Å)", "Cu3": "6 Zn (2 at 2.53 and 4 at 2.55 Å), 3 Cu (1 at 2.92 and 2 at 2.96 Å) and 3 Y at 2.94 Å", "Zn1": "4 Cu at 2.53 Å, 4 Zn at 2.58 Å and 4 Y at 3.28 Å [icosahedron]", "Zn2": "5 Cu (1 at 2.51, 2 at 2.53 and 2 at 2.55 Å), 3 Zn (1 at 2.55, 1 at 2.56 and 1 at 2.58 Å) and 4 Y (2 at 3.25 and 2 at 3.30 Å) [icosahedron]"}, "lowest_mixture_of_other_formulas": [{"formula": "YCu3Zn2", "space_group": "Cmmm", "share_of_atoms": 0.5, "formation_energy_eV_per_atom": -0.295, "structure_is_by_analogy": true}, {"formula": "YCu2Zn3", "space_group": "P6/mmm", "share_of_atoms": 0.5, "formation_energy_eV_per_atom": -0.342, "structure_is_by_analogy": true}], "energy_above_that_mixture_meV_per_atom": 0}, "notes_on_the_results": {"notes": ["The relaxed crystal is itself among the listed phases, one built by analogy with a form of La₂Cu₅Zn₅.", "No lower state came from starting with parallel or opposed spins."]}, "run_times": {"relaxation_and_ground_state": ["The learned potential PET-MAD, first guess at the structure, which DFT may not use (12 atoms): 10 s on 4 vCPUs (Intel Xeon).", "r²SCAN single point, 8 runs (12 atoms): from 14 s (180 k-points, light settings) to 35 s (448 k-points) on 4 vCPUs (AMD EPYC), summing to 3.2 min.", "r²SCAN single point, 4 runs (24 atoms, spin-polarised, light settings): from 16 s (90 k-points) to 34 s (108 k-points) on 16 vCPUs (AMD EPYC), summing to 96 s.", "r²SCAN relaxation (12 atoms, 210 k-points, 5 steps): 13 s on 16 vCPUs (AMD EPYC).", "r²SCAN single point with band energies (12 atoms, 252 k-points, bands at 240 k-points): 14 s on 16 vCPUs (AMD EPYC).", "Together these used 46 vCPU-minutes."]}}